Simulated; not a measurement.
{"formula": "Ca2LaN", "space_group": "P4/nmm", "property": "magnetic moments under pressure", "method": {"name": "r²SCAN+rVV10, from cells of slightly less and more volume with the shape and atoms relaxed, at 0 K", "program": "dft", "known_error": "In our tests of r²SCAN on three strongly magnetic metals, the net moment's fall with pressure was within 12% of the measured one in two of them, but three times too small in YFe₂, and in 29 crystals whose d ln m/d ln V was 1 or more, another meta-GGA found no magnetic order in half, and typically differed by a factor of two in the rest."}, "caution": "Some of these results are doubtful; see the notes after them.", "structure": {"origin_choice": 2, "cell": {"a": 3.808, "c": 15.932}, "sites": [["Ca", "2c", 0.25, 0.25, 0.0904], ["Ca", "2c", 0.25, 0.25, 0.7317], ["La", "2c", 0.25, 0.25, 0.425], ["N", "2c", 0.25, 0.25, 0.5789]], "relaxed_in": "r²SCAN+rVV10", "starting_structure": "a calculated one from the Alexandria database"}, "values": {"log_moment_slope_with_log_volume": 0.91, "hydrostatic_bulk_modulus_GPa": 36.0}, "ground_state": {"method": "r²SCAN+rVV10", "program": "dft", "energy_above_hull_meV_per_atom": 40, "magnetic_order": "ferromagnetic", "kind_of_order_is_decided_in_this_method": false}, "notes_on_the_results": {"notes": ["With 2% less and more volume (steps of 0.02 in ln V), and the shape and atoms relaxed, in the same magnetic order, the pressure changes by +0.75 and −0.69 GPa, which is a bulk modulus of 36.0 GPa. Each 1% of volume changes a by 0.25% and c by 0.50%.", "The integral of the spin density's size, which is 0.15 μB per atom, changes by −2.18% when squeezed and by +1.46% when stretched, so d ln m/d ln V is 0.91. The net moment changes by −0.010 and +0.003 μB per formula unit.", "Its elastic constants didn't settle whether the structure is mechanically stable, and these results are for it with its symmetry kept.", "The remaining notes are on the crystal's structure and ground state.", "The magnetic order is undecided, since a rougher run with opposed spins, which are slight within the atomic spheres, ended near or below parallel spins and wasn't followed up. DFT often gives a metal weak moments that the real one lacks, so this one's may not be real."]}, "run_times": {"this_property": ["r²SCAN+rVV10 relaxation in a fixed cell, 7 runs (8 atoms, 392 k-points, spin-polarised): from 20 s (2 steps) to 49 s (4 steps) on 16 vCPUs, summing to 4.1 min."]}}